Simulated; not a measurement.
{"formula": "K6Be8O11", "space_group": "P-1", "property": "spin–orbit splittings at the band edges", "method": {"name": "r²SCAN with spin–orbit coupling", "program": "dft", "known_error": "In our tests on 11 semiconductors with no atom heavier than tellurium, r²SCAN's split-off energies were typically 5% under the measured ones (in Carrier and Wei, arXiv:cond-mat/0403409), while its gaps are usually too narrow, and its spin splittings have had only one test against measurement (Sakano et al., arXiv:1205.3005)."}, "notes": ["The bands, and so the gap, were made self-consistent with spin–orbit coupling, with no atom moved.", "The crystal has an inversion, which with time reversal keeps every level twofold, so no band's spins are split.", "Coordinates of k are in the reciprocal axes of the conventional cell.", "The remaining notes are on the crystal's structure and ground state.", "The gap in r²SCAN is typically 20 to 30% too narrow, by our tests."], "values": {"r²SCAN_gap_without_the_coupling_eV": 4.15, "r²SCAN_gap_with_the_coupling_eV": 4.15, "valence_top_at": "zone-boundary point k = (0.5, 0, −0.5)", "conduction_bottom_at": "Γ", "valence_spin_splitting_meV": 0, "valence_spin_splitting_coefficient_α_eV_Å": 0, "conduction_spin_splitting_meV": 0, "conduction_spin_splitting_coefficient_α_eV_Å": 0}, "structure": {"cell": {"a": 5.843, "b": 6.589, "c": 8.762, "alpha": 101.15, "beta": 99.28, "gamma": 103.47}, "sites": [["K", "2i", 0.0373, 0.2564, 0.559], ["K", "2i", 0.2172, 0.386, 0.9878], ["K", "2i", 0.2496, 0.7979, 0.8076], ["Be", "2i", 0.1882, 0.9959, 0.1456], ["Be", "2i", 0.4464, 0.4389, 0.3688], ["Be", "2i", 0.4722, 0.7578, 0.2577], ["Be", "2i", 0.4787, 0.1409, 0.4494], ["O", "1a", 0, 0, 0], ["O", "2i", 0.2786, 0.1768, 0.3038], ["O", "2i", 0.2844, 0.7952, 0.1281], ["O", "2i", 0.3505, 0.6097, 0.4915], ["O", "2i", 0.3848, 0.0467, 0.5995], ["O", "2i", 0.4511, 0.4541, 0.7631]], "relaxed_in": "r²SCAN", "starting_structure": "a guess, made by putting other elements into another crystal's structure, and relaxing or resizing it with learned potentials"}, "ground_state": {"method": "r²SCAN", "program": "dft", "energy_above_hull_meV_per_atom": 1, "magnetic_order": "none"}, "notes_on_the_results": {"notes": ["Without the coupling, neither edge is a threefold level that lies clear of the other bands, so no split-off energy is given."]}, "run_times": {"this_property": ["r²SCAN+SOC single point with band energies (25 atoms, 30 k-points, with a search for the band edges over many further k-points): 19 s on 16 vCPUs (AMD EPYC)."]}}